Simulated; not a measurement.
{"formula": "Ca2RuGe2", "space_group": "C2/m", "property": "Bader charges", "method": {"name": "r²SCAN, with Bader's analysis of the density", "program": "our DFT code", "known_error": "In our tests on over 100 crystals, our DFT code's and VASP's mean charges of an element differed by 0.01 e in the median, and by about 0.3 e at most, in perchlorates, where our DFT code's match a calculation with all the electrons."}, "notes": ["Sites are numbered by element in the order of the structure's list, and are given only where an element's atoms differ by 0.05 e or more.", "A Bader charge is not an oxidation state: in a salt it's usually smaller, and in an alloy it also counts how the atoms share the space.", "Our own script averages the atoms' charges, and gives any maximum of the density on a bond between two like atoms of a non-metal or metalloid to those atoms.", "Electrons between the atoms, as in an electride, count as an atom's unless the density has a maximum there."], "values": {"mean_charges_e": {"Ca": 1.35, "Ru": -0.85, "Ge": -0.93}, "charges_of_unlike_sites_e": {"Ge1": -0.5, "Ge2": -1.35}, "mean_basin_volumes_Å3": {"Ca": 14.6, "Ru": 23.6, "Ge": 27.7}}, "structure": {"cell": {"a": 10.951, "b": 4.363, "c": 10.472, "beta": 120.05}, "sites": [["Ca", "4i", 0.0076, 0, 0.1743], ["Ca", "4i", 0.1841, 0, 0.6043], ["Ru", "4i", 0.2754, 0, 0.1227], ["Ge", "4i", 0.3405, 0, 0.9309], ["Ge", "4i", 0.4979, 0, 0.3734]], "relaxed_in": "r²SCAN", "starting_structure": "a calculated one from the Open Quantum Materials Database"}, "ground_state": {"method": "r²SCAN", "program": "our DFT code", "energy_above_hull_meV_per_atom": 36, "magnetic_order": "none"}, "run_times": {"this_property": ["Our DFT code, r²SCAN single point with Bader charges (10 atoms, 480 k-points): 15 s on 16 vCPUs (AMD EPYC)."]}}